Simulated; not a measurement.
{"defect": "a vacancy of N", "passivant": "F", "place": "0.7 Å into the GaN from interface 2, the N face, (000-1), of GaN under SiO₂", "stack": "SiO₂ on the polar faces of GaN", "series": ["the passivants of one N vacancy (at N11, a vacancy of N) in a stack of SiO₂ on the polar faces of GaN, by the passivant"], "model": "The clean cell has 266 atoms and is 11.5 × 11.5 Å in the plane. It repeats 12 Å of GaN and 13 Å of amorphous SiO₂, with no vacuum. In the plane the GaN has r²SCAN's lattice constant (a = 3.184 Å). The film is one small, fully bonded network of about 2.3 g/cm³, which stands in for the glass. Interface 1 has 12 Ga–O bonds to the film. Interface 2 has seven N–Si and four N–Ga bonds to the film, with four Ga atoms in the film beside it. Both faces' bonding was chosen by counting electrons, to fill every bond and to offset the crystal's polarisation. The cell has one threefold Ga atom and three threefold O atoms. The cell is one of 48 networks that were annealed by switching bonds under a model of springs, with six H atoms on chosen sorts of site. The learned potential PET-MAD relaxed the lowest, and r²SCAN chose among eight for a low energy, a clean gap, a small field in the channel and a usual density. The cell was aged until 47 anneals and pushes with PET-MAD proposed nothing that r²SCAN put 0.01 eV lower. r²SCAN then relaxed its atoms and its period. A real interface has many local structures, and this is only one.", "method": "Plane-wave PAW DFT in our DFT code, with waves that fade out about a cutoff of 510 eV and end at 561, the one k-point (¼, ¼, ¼) and 0.01 eV of Gaussian smearing. The meta-GGA r²SCAN and the screened hybrid HSE06 each relaxed all the atoms, at a fixed lattice. The learned potential PET-MAD, which knows no charge, relaxed 118 starts of the bare defect and 44 with the passivant, and proposed their forms. Rough neutral single points, and then the relaxed states' orbitals, suggested which charges could be stable with the Fermi level between about -1.1 and 4.8 eV on HSE06's scale below. No charge past ±4 was tried, nor past ±2 in a cell that differs from the clean one only by an O atom or an added H. r²SCAN relaxed the likeliest forms, and any that were built by rule, with the charge +3, +2, +1, 0, −1, −2, −3 or −4 when bare and +4, +3, +2, +1 or 0 with the passivant. In each charge that the bare defect or the passivated one held, it also relaxed any new form among the lowest two that another learned potential found from those forms and 32 or more distortions. For the bare and the passivated defect that search had two rounds, whose starts and forms are counted together, repeats included. The second had more and other distortions, and handed up to twice as many forms to r²SCAN. HSE06 relaxed the lowest of them, and further starts. Each charge's lowest state was then solved again with a free spin and a search for lower electronic states. A charge counts only if it stays at the defect, and its periodic images are removed by this study's own solution of Komsa and Pasquarello's model for layered dielectrics. The single points are only of the charges that HSE06 holds. So small a cell can't show a shallow level. A layer's band edges are calculated apart, in the same functional on a k-mesh, and lined up by the potential at its inner atoms. They are the bulk material's, and lack a thin layer's confinement, though a monolayer's are those of the lone sheet. A crystal's have r²SCAN's shift from spin–orbit coupling, which nothing else has, and a glass's lie in the tails of its bands. No energy has vibrations or temperature.", "known_errors": "Against 10 measured activation energies of H₂'s reaction with dangling bonds and of the H's loss, with zero-point terms, HSE06 was 0.35 eV off on average (16% of their size). That missed our marks, but beat predicting no change between like cases. The others' mean misses were: HISS 0.36 eV (17%), r²SCAN 0.39 eV (18%). At the Si and Ge of a channel, its barriers counted from H₂ in the gas were on average 0.33 eV too low (21%), and its energies to free an H atom 0.48 eV too high (18%). Some of the measured barriers count from H₂ dissolved in the oxide, which could move that first error by 0.1 eV (6%) either way. Those are all in Si, SiGe, SiC or SiO₂, and no other material's, passivant's or step's energy was checked. r²SCAN's anharmonic X–H stretches were on average 2.6% from 12 measured ones, some of them on free surfaces. That failed our check, as it did no better between like cases than predicting no change. Against 10 measured levels of dangling bonds at Si and SiC under SiO₂, HSE06 was 0.58 eV off on average (28% of the gap). That failed our check, as it did no better between like cases than predicting no change. On Si its +1/0 levels were on average 0.31 eV too low (28%), and its 0/−1 levels 0.13 eV too high (12%). On SiC those of a C adatom over a second-layer C, which may not be the measured centre, were 2.01 eV too high (62%). On the hollow site, which was tried afterwards, its +1/0 level was 0.43 eV too low (13%), and its 0/−1 level 0.92 eV too high (28%). Against 46 measured levels of main-group defects in bulk crystals, placed in the middle of such stacks' channels, HSE06 gave a value for 43, and was 0.13 eV off on average (7% of the gap). That missed our marks, but beat predicting no change between like cases. Against 24 measured levels of transition metals placed likewise, HSE06 was 0.18 eV off on average (13% of the gap). That passed our check. Against 9 measured levels in insulators, which are less surely assigned, HSE06 gave a value for 7, and was 0.54 eV off on average (8% of the insulator's calculated gap), mostly too low. That missed our marks, but beat predicting no change between like cases. Against 36 measured valence offsets at insulators, HSE06 was 0.73 eV off on average (36% of their size), mostly too low. That missed our marks, but beat predicting no change between like cases. HSE06's isotropic hyperfine couplings were a median of 22% from 9 measured ones. That missed our marks, but beat predicting no change between like cases. This stack's HSE06 barrier for holes from GaN into amorphous SiO₂, at its (0001) face, is 1.16 eV (53%) under the median of 4 laboratories' measurements, which span 1.4 eV. This stack's HSE06 barrier for holes from GaN into amorphous SiO₂, at its (000-1) face, is 1.60 eV (60%) under the median of 2 laboratories' measurements, which span 1.1 eV. This stack's HSE06 barrier for electrons from GaN into amorphous SiO₂, at its (0001) face, is 0.31 eV (11%) over one laboratory's measurement. This stack's HSE06 barrier for electrons from GaN into amorphous SiO₂, at its (000-1) face, is 1.10 eV (52%) over one laboratory's measurement. A 4×4 k-mesh moved r²SCAN's formation energies of seven defects by up to 0.03 eV (about 1%) in a stack on Si that is 12 Å wide, and a Si vacancy's by 0.18 eV (about 5%) in one of 11 Å. The search for forms had one round unless the method says two, and it can miss a lower one, above all in a glass. After one round, a harder search put some charge over 0.1 eV lower in r²SCAN in 18 of 70 random defects, by 0.55 eV on average (19% of those formation energies) and up to 1.3. After two, a third round did so in 8 of 50 others, by 0.47 eV on average (23% of those formation energies) and up to 1.0. A state with fewer than two unpaired electrons had our DFT code's light search for lower electronic states, and its standard one lowered none of 180 such states. In 139 defects, VASP's r²SCAN levels on the same structures differed by 0.02 eV on average (0.8% of the first layer's HSE06 gap). In 73 cases drawn at random, a wider search from another seed found a passivated form over 0.1 eV lower in r²SCAN for 21, by up to 3.44 eV (74% of its binding energy). In 69 cases, VASP's r²SCAN binding energy on the same structures differed by 0.03 eV on average (0.5%).", "notes": ["The lone interstitial: In HSE06's charge −1 it brings the new bonds Ga53–F267, Ga56–F267 and Ga58–F267. Charge +4 and +3 is lower in part of the gap, with holes in a new bond between two of the stack's anions beside the F.", "Bare: In HSE06's charge +3, +2 and +1 a neighbouring O has moved into the vacant site and left its own, which makes another defect. So a level between such a charge and another joins two different defects.", "Bare: In HSE06 these atoms have left their sites in the clean stack, by up to 1.8 Å: in charge +3, O255. The energies and levels of such a charge include that rearrangement.", "Bare: In charge 0 the atoms ended in different forms in HSE06 and r²SCAN, so part of their difference is one of structure.", "Bare: At a level outside the gap of GaN, one of the two charges would in time give its carrier to those bands. It stays at the defect here, since this thin cell's gap is wider or its own atoms hold it.", "With the passivant: In HSE06 these atoms have left their sites in the clean stack, by up to 2.0 Å: in charge +3 and +2, Ga157 and O160; in charge +1 and 0, F267, Ga157 and O160. The energies and levels of such a charge include that rearrangement.", "With the passivant: The defect may have further levels in its own layer's wider gap, since a charge whose orbital lies in the bands of GaN can't be kept on it here.", "With the passivant: In charge +1 it lies 0.5 Å into the amorphous SiO₂ from interface 2, the N face, (000-1), of GaN under SiO₂.", "With the passivant: In charge 0 it lies 0.8 Å into the amorphous SiO₂ from interface 2, the N face, (000-1), of GaN under SiO₂."], "conventions": "Edges, levels and orbitals count from each functional's own valence edge of GaN, where that layer comes nearest to the bare defect, though a lone interstitial inside that layer counts from the edge at its own place. A built-in field makes that edge vary with depth, which moves any energy that changes the charge. A binding energy is what it takes to remove the passivant, and a reaction energy is negative where passivation gives energy off. An energy at an edge or at mid-gap has the Fermi level there in GaN, and each defect in its lowest held charge. Atoms keep their numbers in the clean stack, added ones follow those, and z runs across the layers. Each near atom is at its periodic image nearest the defect, so a bond may cross the cell's edge. An IAO charge is an atom's charge in our DFT code's intrinsic atomic orbitals.", "band_edges_eV": {"HSE06": {"GaN": {"valence": 0.0, "conduction": 3.21}, "amorphous SiO₂": {"valence": -1.06, "conduction": 6.41}}, "HISS": {"GaN": {"valence": 0.0, "conduction": 4.06}, "amorphous SiO₂": {"valence": -1.29, "conduction": 7.25}}, "TASK": {"GaN": {"valence": 0.0, "conduction": 3.11}, "amorphous SiO₂": {"valence": -0.89, "conduction": 7.61}}, "r²SCAN": {"GaN": {"valence": 0.0, "conduction": 2.36}, "amorphous SiO₂": {"valence": -0.76, "conduction": 5.6}}, "G₀W₀ from HSE06, in the bulk crystal, on HSE06's scale, with no like correction to the defect's levels": {"known_error": "G₀W₀'s edges aren't shown to be better than the hybrids'. It has no vertex terms or vibrations, its gap of Si is 1.41 eV, or 26% over the 1.12 measured at room temperature, and a start from r²SCAN made seven crystals' gaps 6 to 15% narrower.", "GaN": {"valence": -0.8, "conduction": 3.11}}}, "binding_energy_eV": {"against a free F atom": {"with both in charge +3": {"HSE06": 3.34, "HISS": 3.53}, "with both in charge +2": {"HSE06": 5.42, "HISS": 5.62, "r²SCAN": 5.63}, "with both in charge +1": {"HSE06": 2.93, "HISS": 3.0, "r²SCAN": 3.26}, "with both in charge 0": {"HSE06": 5.93, "HISS": 6.09, "r²SCAN": 6.12}, "at the valence edge": {"HSE06": 3.34, "HISS": 3.53, "r²SCAN": 4.03}, "at mid-gap": {"HSE06": 4.12, "HISS": 4.1, "r²SCAN": 4.26}, "at the conduction edge": {"HSE06": 4.76, "HISS": 5.3, "r²SCAN": 4.76}}, "against interstitial F, as found at one place 4.9 Å into the GaN": {"at the valence edge, with that as the fluoride ion": {"HSE06": 4.65, "r²SCAN": 4.38}, "at mid-gap, with that as the fluoride ion": {"HSE06": 3.81, "r²SCAN": 3.42}, "at the conduction edge, with that as the fluoride ion": {"HSE06": 2.86, "r²SCAN": 2.75}}}, "reaction_energy_at_mid-gap_eV": {"exchanging atoms with F₂ molecules": {"HSE06": -3.34, "HISS": -3.45, "r²SCAN": -3.4}}, "effect on the gap of GaN": {"bare, it has a deep level in the gap; with the passivant, it has a deep level in the gap": ["HSE06", "HISS", "TASK", "r²SCAN"]}, "lowest_held_charges_as_the_Fermi_level_rises_through_that_gap": {"bare": {"HSE06": ["+3", "+1"], "HISS": ["+3", "+1"], "TASK": ["+3", "+1"], "r²SCAN": ["+3", "+1"]}, "passivated": {"HSE06": ["+3", "+2", "0"], "HISS": ["+3", "+2", "0"], "TASK": ["+2", "0"], "r²SCAN": ["+2", "0"]}}, "charge_transition_levels_eV": {"bare": {"+3/+2, which are never the lowest together in HSE06": {"HSE06": 2.23, "HISS": 2.6, "TASK": 2.0, "r²SCAN": 1.6}, "+3/+1": {"HSE06": 1.27, "HISS": 1.56, "TASK": 0.99, "r²SCAN": 0.7}, "+2/+1, which are never the lowest together in HSE06": {"HSE06": 0.3, "HISS": 0.51, "TASK": -0.02, "r²SCAN": -0.19}, "+1/0, which are never the lowest together in HSE06": {"HSE06": 4.38, "HISS": 4.85, "TASK": 4.03, "r²SCAN": 3.72}, "+1/−1": {"HSE06": 3.61, "HISS": 4.07, "TASK": 3.25, "r²SCAN": 3.02}, "0/−1, which are never the lowest together in HSE06": {"HSE06": 2.85, "HISS": 3.3, "TASK": 2.46, "r²SCAN": 2.32}}, "passivated": {"+3/+2": {"HSE06": 0.16, "HISS": 0.51, "TASK": -0.4, "r²SCAN": -0.3}, "+2/+1, which are never the lowest together in HSE06": {"HSE06": 2.79, "HISS": 3.12, "TASK": 2.51, "r²SCAN": 2.18}, "+2/0": {"HSE06": 2.08, "HISS": 2.44, "TASK": 1.64, "r²SCAN": 1.52}, "+1/0, which are never the lowest together in HSE06": {"HSE06": 1.37, "HISS": 1.76, "TASK": 0.77, "r²SCAN": 0.86}}}, "agreement_of_the_functionals": {"spread_of_the_binding_energy_at_mid-gap": "0.16 eV, or 4% of HSE06's binding energy", "all_give_the_reaction_with_the_elements_one_sign": true}, "bare_at_mid-gap_in_HSE06": [{"charge": "+1", "net_spin_moment_mu_B": 0, "atoms": [{"atom": "Si206", "bonds_angstrom": {"O246": 1.621, "O251": 1.651, "O160": 1.813, "Ga157": 2.494}, "bond_angles_degrees": [98.0, 99.5, 101.0, 106.2, 112.7, 133.0], "iao_charge": 1.31, "iao_charge_in_the_clean_stack": 1.72}, {"atom": "Ga24", "bonds_angstrom": {"N12": 1.89, "N39": 1.938, "N6": 1.964, "O160": 2.064}, "bond_angles_degrees": [103.0, 104.5, 106.6, 110.9, 112.8, 117.7], "iao_charge_in_the_clean_stack": 0.84}, {"atom": "Ga27", "bonds_angstrom": {"N42": 1.909, "N14": 1.909, "N13": 1.967, "O160": 2.069}, "bond_angles_degrees": [101.6, 105.2, 108.3, 110.4, 113.3, 117.4], "iao_charge": 0.91, "iao_charge_in_the_clean_stack": 0.86}, {"atom": "Ga23", "bonds_angstrom": {"N8": 1.892, "N38": 1.913, "N5": 1.915, "O160": 2.096}, "bond_angles_degrees": [104.0, 104.8, 110.8, 111.3, 111.9, 113.4], "iao_charge": 0.9, "iao_charge_in_the_clean_stack": 0.85}, {"atom": "Ga157", "bonds_angstrom": {"O158": 1.798, "O159": 1.838, "N12": 2.149, "Si206": 2.494}, "bond_angles_degrees": [94.6, 95.5, 96.8, 112.5, 118.3, 133.4], "iao_charge": 0.79, "iao_charge_in_the_clean_stack": 1.11}, {"atom": "O160", "bonds_angstrom": {"Si206": 1.813, "Ga24": 2.064, "Ga27": 2.069, "Ga23": 2.096}, "bond_angles_degrees": [101.8, 108.5, 110.0, 111.3, 111.7, 113.4], "iao_charge": -0.74}], "distances_across_the_defect_angstrom": {"Si206–Ga24": 3.01, "Si206–Ga23": 3.21, "Si206–Ga27": 3.25, "Ga27–Ga23": 3.38, "Ga24–Ga27": 3.42, "Ga24–Ga23": 3.43}, "new_bonds_angstrom": {"Ga23–O160": 2.1, "Ga24–O160": 2.06, "Ga27–O160": 2.07, "Ga157–Si206": 2.49}, "broken_bonds_angstrom": {"Ga157–O160": 3.32}, "largest_move_of_a_host_atom_angstrom": {"within 5 Å": 2.75, "beyond": 0.23}, "included_correction_for_periodic_images_eV": 0.14}], "passivated_in_HSE06": [{"charge": "+3", "net_spin_moment_mu_B": 1, "atoms": [{"atom": "F267", "bonds_angstrom": {"Ga27": 2.021, "Ga24": 2.083, "Ga23": 2.083}, "bond_angles_degrees": [115.5, 115.8, 122.9], "iao_charge": -0.42}, {"atom": "N12", "bonds_angstrom": {"Ga24": 1.886, "Ga19": 1.927, "Ga17": 1.955}, "bond_angles_degrees": [110.1, 113.8, 121.4], "iao_charge": -0.57, "iao_charge_in_the_clean_stack": -0.86}, {"atom": "Ga157", "bonds_angstrom": {"O158": 1.764, "O160": 1.833, "O159": 1.842, "O217": 2.033}, "bond_angles_degrees": [99.8, 106.0, 107.6, 108.5, 112.3, 121.8], "iao_charge": 1.24, "iao_charge_in_the_clean_stack": 1.11}, {"atom": "Ga136", "bonds_angstrom": {"N129": 1.876, "N121": 1.91, "N122": 1.913}, "bond_angles_degrees": [112.7, 116.4, 118.5], "iao_charge": 0.98, "iao_charge_in_the_clean_stack": 0.96}, {"atom": "O153", "bonds_angstrom": {"Si185": 1.633, "Ga150": 1.85}, "bond_angles_degrees": [115.6], "iao_charge": -0.85, "iao_charge_in_the_clean_stack": -0.81}, {"atom": "Si192", "bonds_angstrom": {"O253": 1.595, "O251": 1.625, "O172": 1.705, "N13": 1.821}, "bond_angles_degrees": [92.4, 107.2, 108.6, 111.6, 113.2, 120.8], "iao_charge": 1.71, "iao_charge_in_the_clean_stack": 1.73}, {"atom": "O255", "bonds_angstrom": {"Si208": 1.674, "Si206": 1.679}, "bond_angles_degrees": [138.9], "iao_charge": -0.89, "iao_charge_in_the_clean_stack": -0.91}], "new_bonds_angstrom": {"Ga23–F267": 2.08, "Ga24–F267": 2.08, "Ga27–F267": 2.02, "Ga157–O217": 2.03, "O172–Si192": 1.7, "Si206–O255": 1.68}, "broken_bonds_angstrom": {"N12–Ga157": 4.46, "Ga136–O153": 2.79, "Si192–O255": 2.64}, "largest_move_of_a_host_atom_angstrom": {"within 5 Å": 1.55, "beyond": 2.07}, "hirshfeld_spins": {"N12": 0.76}, "hyperfine_couplings_MHz": [{"atom": "Ga24", "isotope": "Ga-69", "isotropic": -158.3, "principal_values": [-164.6, -159.9, -150.6]}, {"atom": "N12", "isotope": "N-14", "isotropic": 36.8, "principal_values": [-2.6, 115.8]}, {"atom": "Ga19", "isotope": "Ga-69", "isotropic": -109.9, "principal_values": [-112.2, -109.5, -107.9]}, {"atom": "N39", "isotope": "N-14", "isotropic": 4.7, "principal_values": [1.7, 1.8, 10.8]}], "localised_orbitals": [{"eV": 0.69, "spin": "down", "filling": 0.0, "share_on_the_near_atoms": 0.79, "largest_shares": {"N12": 0.69}}], "included_correction_for_periodic_images_eV": 0.98}, {"charge": "+2", "net_spin_moment_mu_B": 0, "atoms": [{"atom": "F267", "bonds_angstrom": {"Ga27": 1.984, "Ga23": 2.028}, "bond_angles_degrees": [119.0]}, {"atom": "N12", "bonds_angstrom": {"Ga24": 1.816, "Ga19": 1.858, "Ga17": 1.884}, "bond_angles_degrees": [105.6, 110.2, 116.9], "iao_charge": -0.91, "iao_charge_in_the_clean_stack": -0.86}, {"atom": "Ga157", "bonds_angstrom": {"O158": 1.764, "O159": 1.82, "O160": 1.831, "O217": 2.071}, "bond_angles_degrees": [102.4, 104.3, 105.0, 111.2, 111.3, 121.6], "iao_charge": 1.23, "iao_charge_in_the_clean_stack": 1.11}, {"atom": "Ga136", "bonds_angstrom": {"N129": 1.875, "N121": 1.907, "N122": 1.907}, "bond_angles_degrees": [113.3, 117.1, 118.6], "iao_charge": 0.98, "iao_charge_in_the_clean_stack": 0.96}, {"atom": "O153", "bonds_angstrom": {"Si185": 1.63, "Ga150": 1.847}, "bond_angles_degrees": [116.1], "iao_charge": -0.86, "iao_charge_in_the_clean_stack": -0.81}, {"atom": "Si192", "bonds_angstrom": {"O253": 1.599, "O251": 1.625, "O172": 1.704, "N13": 1.816}, "bond_angles_degrees": [92.7, 106.9, 108.8, 111.1, 113.4, 121.0], "iao_charge": 1.71, "iao_charge_in_the_clean_stack": 1.73}, {"atom": "O255", "bonds_angstrom": {"Si208": 1.673, "Si206": 1.674}, "bond_angles_degrees": [140.3], "iao_charge": -0.89, "iao_charge_in_the_clean_stack": -0.91}], "new_bonds_angstrom": {"Ga23–F267": 2.03, "Ga27–F267": 1.98, "Ga157–O217": 2.07, "O172–Si192": 1.7, "Si206–O255": 1.67}, "broken_bonds_angstrom": {"N12–Ga157": 4.27, "Ga136–O153": 2.85, "Si192–O255": 2.65}, "largest_move_of_a_host_atom_angstrom": {"within 5 Å": 1.54, "beyond": 2.02}, "included_correction_for_periodic_images_eV": 0.42, "near_atoms_angstrom": {"Si206": [0.61, -0.98, -1.19], "O246": [-0.78, -1.51, -0.49], "O255": [1.76, -0.18, -0.27], "F267": [0.32, -1.2, 1.83], "Ga24": [-1.28, 0.32, 2.07], "O160": [0.4, -0.03, -2.44], "N12": [-0.63, 1.94, 1.6], "Si208": [2.5, 1.32, -0.16], "O159": [1.53, 2.31, -0.92], "O251": [1.49, -2.37, -1.19], "Ga27": [2.2, -0.61, 2.06], "Ga157": [0.7, 1.78, -2.45], "N6": [-2.92, -0.32, 1.2], "O249": [-2.54, 0.04, -1.93], "N14": [2.49, 1.24, 1.6], "Ga19": [1.05, 2.4, 2.23], "Ga23": [-0.16, -3.13, 2.24], "Si192": [2.97, -2.53, -0.52], "O158": [-0.62, 2.93, -2.59], "N13": [3.27, -2.07, 1.21], "Ga17": [-1.91, 3.19, 2.2], "O253": [4.11, -2.01, -1.52], "O217": [2.13, 2.08, -3.93], "O172": [2.93, -4.23, -0.64], "Si185": [3.53, 3.41, -10.05], "O153": [4.55, 2.59, -11.03], "N121": [-3.69, 2.68, 12.07], "N129": [4.65, 3.45, 11.76], "Ga150": [4.33, 1.67, 12.53], "Ga136": [-5.1, 3.94, 12.29], "N122": [-4.26, -5.7, 11.94]}}, {"charge": "+1", "net_spin_moment_mu_B": 1, "atoms": [{"atom": "F267", "bonds_angstrom": {"Si206": 1.645}, "iao_charge": -0.49}, {"atom": "N12", "bonds_angstrom": {"Ga24": 1.808, "Ga19": 1.844, "Ga17": 1.853}, "bond_angles_degrees": [108.4, 114.9, 117.8], "iao_charge": -0.92, "iao_charge_in_the_clean_stack": -0.86}, {"atom": "Ga157", "bonds_angstrom": {"O158": 1.763, "O159": 1.796, "O160": 1.828, "O217": 2.138}, "bond_angles_degrees": [103.0, 106.2, 106.5, 108.4, 111.1, 120.2], "iao_charge": 1.24, "iao_charge_in_the_clean_stack": 1.11}, {"atom": "Ga136", "bonds_angstrom": {"N129": 1.874, "N122": 1.905, "N121": 1.905}, "bond_angles_degrees": [113.5, 117.4, 118.8], "iao_charge": 0.97, "iao_charge_in_the_clean_stack": 0.96}, {"atom": "O153", "bonds_angstrom": {"Si185": 1.628, "Ga150": 1.846}, "bond_angles_degrees": [116.0], "iao_charge": -0.86, "iao_charge_in_the_clean_stack": -0.81}], "new_bonds_angstrom": {"Ga157–O217": 2.14, "Si206–F267": 1.64}, "broken_bonds_angstrom": {"N12–Ga157": 4.3, "Ga136–O153": 2.87}, "largest_move_of_a_host_atom_angstrom": {"within 5 Å": 1.96, "beyond": 0.52}, "hirshfeld_spins": {"Ga23": 0.24, "Ga27": 0.21, "Ga24": 0.07, "N38": 0.06}, "hyperfine_couplings_MHz": [{"atom": "Ga23", "isotope": "Ga-69", "isotropic": 545.6, "principal_values": [487.2, 487.9, 661.7]}, {"atom": "Ga27", "isotope": "Ga-69", "isotropic": 505.2, "principal_values": [455.1, 456.8, 603.6]}, {"atom": "F267", "isotope": "F-19", "isotropic": 361.9, "principal_values": [304.6, 307.7, 473.3]}, {"atom": "Ga24", "isotope": "Ga-69", "isotropic": 26.2, "principal_values": [15.2, 16.0, 47.4]}], "localised_orbitals": [{"eV": 0.16, "spin": "up", "filling": 1.0, "share_on_the_near_atoms": 0.7, "largest_shares": {"N12": 0.62}}, {"eV": 0.18, "spin": "down", "filling": 1.0, "share_on_the_near_atoms": 0.7, "largest_shares": {"N12": 0.62}}, {"eV": 0.75, "spin": "up", "filling": 1.0, "share_on_the_near_atoms": 0.57, "largest_shares": {"Ga23": 0.22, "Ga27": 0.18, "F267": 0.07, "N38": 0.06}}, {"eV": 2.32, "spin": "down", "filling": 0.0, "share_on_the_near_atoms": 0.61, "largest_shares": {"Ga23": 0.21, "Ga27": 0.19, "Ga24": 0.07, "F267": 0.07}}], "included_correction_for_periodic_images_eV": 0.14}, {"charge": "0", "net_spin_moment_mu_B": 0, "atoms": [{"atom": "F267", "bonds_angstrom": {"Si206": 1.619}, "iao_charge": -0.51}, {"atom": "N12", "bonds_angstrom": {"Ga24": 1.828, "Ga19": 1.84, "Ga17": 1.847}, "bond_angles_degrees": [114.4, 114.7, 116.4], "iao_charge": -0.92, "iao_charge_in_the_clean_stack": -0.86}, {"atom": "Ga157", "bonds_angstrom": {"O158": 1.77, "O159": 1.796, "O160": 1.833, "O217": 2.15}, "bond_angles_degrees": [101.5, 103.6, 104.0, 106.9, 117.0, 121.6], "iao_charge": 1.23, "iao_charge_in_the_clean_stack": 1.11}, {"atom": "Ga136", "bonds_angstrom": {"N129": 1.873, "N122": 1.891, "N121": 1.901}, "bond_angles_degrees": [113.7, 117.4, 119.6], "iao_charge": 0.97, "iao_charge_in_the_clean_stack": 0.96}, {"atom": "O153", "bonds_angstrom": {"Si185": 1.627, "Ga150": 1.837}, "bond_angles_degrees": [115.9], "iao_charge": -0.86, "iao_charge_in_the_clean_stack": -0.81}, {"atom": "Ga149", "bonds_angstrom": {"N123": 1.868, "N135": 1.891, "N133": 1.891}, "bond_angles_degrees": [114.1, 118.3, 118.3], "iao_charge": 0.98, "iao_charge_in_the_clean_stack": 0.98}, {"atom": "O152", "bonds_angstrom": {"Si201": 1.598, "Ga148": 1.806}, "bond_angles_degrees": [127.4], "iao_charge_in_the_clean_stack": -0.81}], "new_bonds_angstrom": {"Ga157–O217": 2.15, "Si206–F267": 1.62}, "broken_bonds_angstrom": {"N12–Ga157": 4.36, "Ga136–O153": 2.96, "Ga149–O152": 3.23}, "largest_move_of_a_host_atom_angstrom": {"within 5 Å": 1.98, "beyond": 0.9}, "localised_orbitals": [{"eV": 0.61, "spin": "both", "filling": 1.0, "share_on_the_near_atoms": 0.48, "largest_shares": {"N12": 0.18, "Ga27": 0.14, "Ga23": 0.14, "Ga24": 0.07}}, {"eV": 0.77, "spin": "both", "filling": 1.0, "share_on_the_near_atoms": 0.61, "largest_shares": {"N12": 0.48}}], "included_correction_for_periodic_images_eV": -0.01}], "higher_forms_with_the_passivant": {"charge +3": {"r²SCAN": [{"eV_higher": 0.59, "net_spin_moment_mu_B": 1, "new_bonds_angstrom": {"Ga23–F267": 2.2, "Ga24–F267": 2.07, "Ga27–F267": 2.08, "Ga157–O217": 2.0}, "broken_bonds_angstrom": {"N12–Ga157": 4.45, "Ga136–O153": 2.76}}, {"eV_higher": 0.64, "net_spin_moment_mu_B": 1, "new_bonds_angstrom": {"Ga23–F267": 2.04, "Ga24–O246": 2.06, "Ga27–F267": 1.99, "Ga157–O217": 2.0, "O172–Si192": 1.7, "Si206–O255": 1.65}, "broken_bonds_angstrom": {"N12–Ga157": 4.42, "Ga24–N39": 3.3, "Ga136–O153": 2.83, "Si192–O255": 2.64}}, {"eV_higher": 1.01, "net_spin_moment_mu_B": 1, "new_bonds_angstrom": {"Ga24–F267": 2.13, "Ga157–O217": 2.04, "Si206–F267": 1.81}, "broken_bonds_angstrom": {"N12–Ga157": 4.37, "Ga136–O153": 2.78}}]}, "charge +2": {"r²SCAN": [{"eV_higher": 0.61, "net_spin_moment_mu_B": 0, "new_bonds_angstrom": {"Ga23–F267": 2.12, "Ga24–F267": 2.19, "Ga27–F267": 2.05, "Ga157–O217": 2.04}, "broken_bonds_angstrom": {"N12–Ga157": 4.25, "Ga136–O153": 2.81}}, {"eV_higher": 0.99, "net_spin_moment_mu_B": 0, "new_bonds_angstrom": {"Ga157–O217": 2.1, "Si206–F267": 1.79}, "broken_bonds_angstrom": {"N12–Ga157": 4.14, "Ga136–O153": 2.84}}, {"eV_higher": 1.06, "net_spin_moment_mu_B": 0, "new_bonds_angstrom": {"Si206–F267": 1.88}}, {"eV_higher": 1.84, "net_spin_moment_mu_B": 0, "new_bonds_angstrom": {"Ga27–F267": 2.17, "O172–Si192": 1.72, "Si179–O246": 1.66, "Si206–O255": 1.6, "Si206–F267": 1.79}, "broken_bonds_angstrom": {"N6–Si179": 2.87, "Si192–O255": 2.5, "Si206–O246": 3.04}}]}, "charge +1": {"r²SCAN": [{"eV_higher": 0.08, "net_spin_moment_mu_B": 1, "new_bonds_angstrom": {"Ga157–O217": 2.11, "Si206–F267": 1.64}, "broken_bonds_angstrom": {"N12–Ga157": 4.5, "Ga136–O153": 2.81}}, {"eV_higher": 0.7, "net_spin_moment_mu_B": 1, "new_bonds_angstrom": {"Ga24–F267": 2.08, "Si206–F267": 1.74}}]}, "charge 0": {"r²SCAN": [{"eV_higher": 0.54, "net_spin_moment_mu_B": 0, "new_bonds_angstrom": {"Ga23–Ga27": 2.81, "Ga157–O217": 2.07, "O172–Si192": 1.74, "Si179–O246": 1.63, "Si206–O255": 1.63, "Si206–F267": 1.58}, "broken_bonds_angstrom": {"N6–Si179": 2.97, "N12–Ga157": 4.42, "Ga136–O153": 2.8, "Si192–O255": 2.38, "Si206–O246": 3.44}}, {"eV_higher": 1.43, "net_spin_moment_mu_B": 0, "new_bonds_angstrom": {"Ga23–Si206": 2.43, "Ga24–O160": 2.29, "Ga24–F267": 1.92, "Ga27–F267": 1.85}}, {"eV_higher": 2.22, "net_spin_moment_mu_B": 0, "new_bonds_angstrom": {"Ga23–F267": 2.08, "Ga24–F267": 2.1, "Ga27–F267": 2.05, "Ga157–Si206": 2.43}, "broken_bonds_angstrom": {"N12–Ga157": 2.99, "Ga157–O160": 3.05}}]}}, "charges_tried_and_not_held_with_the_passivant": {"HSE06": {"+4": "the charge or a change of bonds went elsewhere in the stack"}, "r²SCAN": {"+4": "a hole lay in the stack's own filled states, wholly or in part"}}, "run_times": ["r²SCAN relaxation in our DFT code, 82 runs (265 to 267 atoms): 59 to 3,384 s each on 16 vCPUs (AMD EPYC, AMD EPYC 9755, Intel Xeon, Intel Xeon 6975P-C, Intel Xeon Platinum 8259CL).", "search of the defect's forms with the learned potential PET-MAD, 6 runs (265 to 267 atoms): 162 to 436 s each on 16 vCPUs (AMD EPYC, Intel Xeon).", "r²SCAN single point with a search for lower states in our DFT code, 13 runs (265 to 267 atoms): 203 to 1,254 s each on 16 vCPUs (AMD EPYC, Intel Xeon, Intel Xeon Platinum 8259CL).", "r²SCAN rough single points on the proposed forms in our DFT code, 17 runs (265 to 267 atoms): 109 to 269 s each on 16 vCPUs (AMD EPYC, AMD EPYC 9755, AMD EPYC 9R45, Intel Xeon, Intel Xeon 6975P-C).", "relaxations with a learned potential, and not DFT, 27 runs (265 to 267 atoms): 5 to 19 s each on one shared H100.", "HSE06 relaxation in our DFT code, 8 runs (265 to 267 atoms): 324 to 1,102 s each on 16 vCPUs (AMD EPYC, Intel Xeon).", "HSE06 single point with a search for lower states in our DFT code (266 atoms): 41 s on one H200.", "HSE06 relaxation in our DFT code, 13 runs (265 to 267 atoms): 374 to 1,302 s each on 32 vCPUs (AMD EPYC, Intel Xeon).", "HSE06 single point with a search for lower states in our DFT code, 11 runs (265 to 267 atoms): 670 to 5,509 s each on 32 vCPUs (AMD EPYC, Intel Xeon).", "HISS single point with a search for lower states in our DFT code, 9 runs (265 to 266 atoms): 53 to 84 s each on one H100.", "HISS single point with a search for lower states in our DFT code (266 atoms): 93 s on one H200.", "TASK single point with a search for lower states in our DFT code, 9 runs (265 to 266 atoms): 13 to 21 s each on one H100.", "TASK single point with a search for lower states in our DFT code (266 atoms): 142 s on 16 vCPUs (AMD EPYC).", "r²SCAN relaxation in our DFT code, 28 runs (266 atoms): 12 to 26 s each on one H100.", "r²SCAN single point with a search for lower states in our DFT code, 4 runs (266 atoms): 13 to 24 s each on one H100.", "HSE06 relaxation in our DFT code, 5 runs (266 atoms): 20 to 98 s each on one H100.", "HSE06 single point with a search for lower states in our DFT code, 4 runs (266 atoms): 41 to 62 s each on one H100."]}